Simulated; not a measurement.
{"material": "amorphous Nb₃₅La₃₄Zr₃₁ oxide", "nominal_atomic_percent": {"La": 11.31, "Nb": 11.65, "O": 66.72, "Zr": 10.32}, "how_its_cells_were_made": "The learned potential PET-MAD-S 1.6 cooled 6 melts of about 99 atoms (starting temperature 3800 to 4400 K) at 83 to 98 K/ps, with its pressure corrected to DFT's, to 45% of their starting temperature, and then to 300 K in a few ps. VASP, in r²SCAN+rVV10 without spin, then relaxed each glass's atoms and volume at 0 K. Springs kept the hot anions from pairing. So fast a quench leaves more disorder than a real glass has, and the composition may really crystallise or unmix.", "cells": 6, "density": {"method": "The volume that VASP's r²SCAN+rVV10 gave after the learned potential's quench.", "known_error": "It was 4% from the measured density (root mean square) in 45 oxide glasses and dense films.", "g_per_cm3": 5.51}, "thermal_conductivity": {"method": "Calculated by the harmonic theory of Allen and Feldman, in r²SCAN+rVV10 without spin, by our plane-wave PAW DFT code. That relaxed each cell's atoms again at its volume, to 0.003 eV/Å, and found its force constants by perturbation theory, at 500 eV and Γ. They were interpolated to 4×4×4 wavevectors, with the long-ranged forces of the Born charges. A mode's diffusivity sums its couplings to the others by the heat flux, and we gave that sum's delta function a Gaussian's standard deviation of 0.99 to 1.1 meV, which is four spacings of the lower half of the modes. The modes have Bose–Einstein statistics, and the structure is frozen at every temperature. Anharmonicity, the long free paths of sound waves, any electrons' heat and a film's interfaces are left out.", "known_error": "It usually reads low, and it failed its check on films. For about 55 bulk oxide glasses at room temperature, it gave a median 0.8 of the measured value, and 0.65 to 1.1 for eight in ten. About a quarter of those were measured as diffusivities, which we multiplied by our own heat capacities. For 19 oxide and nitride films the median was 0.8 too, but that range was 0.5 to 1.6, and it predicted the changes between one laboratory's films no better than assuming none. In–Zn and In–Ga–Zn oxides read 0.45 to 0.75, and no oxide of Hf or Zr could be checked. Other temperatures are nearly unchecked, and the cold values can be much lower still, as Si₃N₄'s was at 100 K.", "numerical_tests": "In tests on three to fourteen oxide cells each, other k-points, a higher cutoff or HSE06 moved the value at 300 K by under 2%. Twice the atoms moved Al₂O₃'s by 2%, and SiO₂'s by −1 ± 8%. VASP's force constants, with our own sum, agreed within 3% in two cells.", "cautions": ["Some of these results are doubtful; see the notes after them."], "at_300_k_w_per_m_k": 0.79, "its_standard_error_over_the_cells": 0.009, "by_cell_at_300_k_w_per_m_k": {"1": 0.807, "2": 0.771, "3": 0.765, "4": 0.788, "5": 0.787, "6": 0.824}, "thermal_diffusivity_at_300_k_mm2_per_s": 0.345, "by_temperature_w_per_m_k": {"100 K": 0.41, "150 K": 0.558, "200 K": 0.663, "250 K": 0.738, "300 K": 0.79, "400 K": 0.856, "500 K": 0.892, "600 K": 0.914}, "notes_on_the_results": {"cautions": ["In cells 3 and 6, some interpolated modes away from Γ are imaginary, and are left out."]}}, "minimum_thermal_conductivity": {"method": "Cahill and Pohl's formula, for comparison, with the speeds of sound from Voigt's averages of VASP's r²SCAN+rVV10 elastic constants. For those a learned potential proposed how the ions follow a strain.", "known_error": "For about 75 oxides and nitrides, the value at 300 K was a median 1.0 times the measured one, and 0.7 to 1.6 for eight in ten. Such cells' Young's moduli average about a fifth under the measured ones, so the speeds are probably a tenth low.", "longitudinal_and_transverse_speeds_km_per_s": [4.93, 2.49], "at_300_k_w_per_m_k": 0.86, "at_high_temperature_w_per_m_k": 0.95}, "thermodynamics": {"method": "Our harmonic sums over the same r²SCAN+rVV10 modes of our DFT code, at constant volume.", "known_error": "They weren't checked against measurements. They leave out anharmonicity, expansion, the glass transition and the configurational entropy.", "heat_capacity_j_per_g_k": {"100 K": 0.182, "150 K": 0.269, "200 K": 0.334, "250 K": 0.381, "300 K": 0.415, "400 K": 0.458, "500 K": 0.482, "600 K": 0.497}, "vibrational_entropy_at_300_k_j_per_k_and_mole_of_atoms": 21.3, "zero_point_energy_mev_per_atom": 64.3}, "vibrations": {"method": "Our sums over the same harmonic r²SCAN+rVV10 modes and Allen–Feldman diffusivities of our DFT code, with the cells pooled. A participation ratio is 1 where all atoms share a mode's energy equally.", "known_error": "They weren't checked against measurements. In four cells of various glasses, VASP's wavenumbers agreed within about 5 cm⁻¹ (root mean square). So small a cell describes the lowest band poorly, and overstates a localised mode's participation ratio.", "columns": ["per cent of the modes", "their mean diffusivity in mm²/s", "per cent of the conductivity at 300 K", "their mean participation ratio at Γ", "per cent of the infrared intensity at Γ, by the Born charges of every cell"], "by_wavenumber_per_cm": {"0 to 50": [2.3, 0.807, 6.9, 0.19, 0.3], "50 to 100": [8.1, 0.505, 15.1, 0.23, 1.4], "100 to 150": [10.1, 0.407, 15.0, 0.32, 3.3], "150 to 200": [9.7, 0.344, 11.8, 0.42, 5.5], "200 to 250": [9.4, 0.31, 9.9, 0.42, 7.0], "250 to 300": [8.6, 0.286, 8.0, 0.41, 8.6], "300 to 350": [8.1, 0.284, 7.0, 0.39, 11.8], "350 to 400": [7.5, 0.288, 6.2, 0.38, 11.9], "400 to 450": [6.8, 0.264, 4.8, 0.32, 8.5], "450 to 500": [5.7, 0.269, 3.8, 0.28, 9.4], "500 to 550": [4.9, 0.281, 3.1, 0.25, 8.0], "550 to 600": [4.5, 0.295, 2.7, 0.25, 7.9], "600 to 650": [3.7, 0.307, 2.1, 0.25, 6.1], "650 to 700": [2.7, 0.327, 1.5, 0.26, 3.8], "700 to 750": [2.6, 0.289, 1.1, 0.24, 2.2], "750 to 800": [2.2, 0.223, 0.7, 0.18, 2.0], "800 to 850": [2.0, 0.118, 0.3, 0.1, 1.4], "850 to 900": [1.0, 0.071, 0.1, 0.06, 0.8]}}, "dielectric_response": {"method": "Perturbation theory in r²SCAN+rVV10 by our DFT code, on a shifted 2×2×2 mesh, with the ions' part from the harmonic modes at Γ. One soft mode can dominate that part in a cell, so these are medians over every cell.", "known_error": "These weren't themselves checked against measurements. In 356 oxide cells both constants were a median 2% above those of a method in VASP, whose static constant erred by about 25% against measured oxides. That one was 1.6 to 1.8 times too high for five of nine films with much La or Zr, and only 0.4 to 0.6 of the four highest measured constants, those of Nb₂O₅, SrTa₂O₆, LaLuO₃ and a bismuth borate.", "electronic_dielectric_constant": 4.48, "static_dielectric_constant": 26.1, "mean_born_charges_e": {"La": 4.4, "Nb": 5.69, "O": -2.53, "Zr": 5.11}}, "run_times": ["r²SCAN+rVV10 relaxation, perturbation theory with a field and Allen–Feldman sums in our DFT code, 6 runs (96 to 102 atoms): 538 to 680 s each on 16 vCPUs (AMD EPYC)."]}